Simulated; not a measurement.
{"formula": "ThGeO4", "space_group": "I4_1/amd", "property": "surface energy and band edges", "of": {"face": "(1 0 1)", "termination": "Th, with 2 O at 0.36 Å beneath it as cut"}, "method": {"name": "r²SCAN on a slab, with HSE06 for the band edges that are marked so", "program": "dft", "known_error": "In our tests on ten faces, ionisation energies were on average 0.4 eV off in HSE06 and 0.8 in r²SCAN, and up to 1.1 and 1.7 too low (MgO), and seven faces' affinities 0.3 and 0.4 eV off on average, and up to 0.9 and 1.2; the surface energy is untested."}, "notes": ["The band edges are the crystal's own, and leave out the face's states in the gap.", "The cut breaks 16.9 Th–O (2.36 to 2.50 Å) bonds per nm², for the two new faces together.", "The slab is bare and stoichiometric. A learned potential (PET-OMat) chose its cut and starting positions, from which r²SCAN relaxed it, with its middle held. A reconstruction may have been missed.", "The values leave out spin–orbit coupling.", "The remaining notes are on the crystal's structure and ground state.", "The gap in r²SCAN is typically 20 to 30% too narrow, by our tests."], "caution": "Some of these results are doubtful; see the notes after them.", "values": {"surface_energy_J_per_m2": 1.3, "ionisation_energy_eV": 5.34, "electron_affinity_eV": 0.63, "ionisation_energy_hse06_eV": 6.03, "electron_affinity_hse06_eV": 0.2, "gap_at_face_eV": 4.11, "filled_surface_states_above_valence_top_eV": 0.36, "empty_surface_states_below_conduction_bottom_eV": 0.23, "tensile_surface_stress_averaged_over_directions_N_per_m": 0.8, "outer_atoms_move_out_from_slab_middle_A": {"Th": -0.27}}, "structure": {"origin_choice": 2, "cell": {"a": 7.258, "c": 6.556}, "sites": [["Th", "4a", 0, 0.75, 0.125], ["Ge", "4b", 0, 0.25, 0.375], ["O", "16h", 0, 0.0682, 0.1981]], "relaxed_in": "r²SCAN", "starting_structure": "a measured one from the Crystallography Open Database", "slab": {"atoms": 60, "thickness_A": 24.3, "surface_cell": {"a": 6.09, "b": 6.09, "gamma": 106.8}}}, "ground_state": {"method": "r²SCAN", "program": "dft", "energy_above_hull_meV_per_atom": 0, "magnetic_order": "none"}, "notes_on_the_results": {"notes": ["The lowest of the face's empty states lies only 0.87 eV under the vacuum level, and so may reach well outside the face."]}, "run_times": {"this_property": ["The learned potential PET-OMat, first guess at the structure, which DFT may not use (12 atoms): 9 s on 4 vCPUs (AMD EPYC).", "The learned potential PET-OMat, screening and relaxations of candidate slabs, 3 runs (at most 128 atoms): from 90 s (1 face) to 11 min (13 faces) on 16 vCPUs (AMD EPYC), summing to 15 min.", "r²SCAN relaxation in a fixed cell, 3 runs (9 k-points, cell with vacuum, 6 steps): from 20 s (24 atoms) to 46 s (60 atoms) on 4 vCPUs, summing to 1.7 min.", "r²SCAN relaxation in a fixed cell, 3 runs (9 k-points, cell with vacuum): from 18 s (36 atoms, 5 steps) to 19 s (60 atoms, 5 steps) on 16 vCPUs (AMD EPYC), summing to 55 s.", "r²SCAN single point, 9 runs: from 12 s (12 atoms, 80 k-points) to 29 s (60 atoms, 12 k-points, cell with vacuum) on 4 vCPUs, summing to 2.9 min.", "r²SCAN single point, 3 runs (16 k-points, cell with vacuum): from 14 s (36 atoms) to 23 s (60 atoms) on 16 vCPUs (AMD EPYC), summing to 55 s.", "r²SCAN single point with band energies, 3 runs (cell with vacuum): from 23 s (36 atoms, 16 k-points, bands at 20 k-points) to 59 s (60 atoms, 16 k-points, bands at 13 k-points) on 16 vCPUs (AMD EPYC), summing to 1.9 min.", "r²SCAN single point with band energies, 2 runs (12 atoms, bands at 1 k-point): 6 s (3×3×3 k-mesh) and 8 s (45 k-points) on 4 vCPUs.", "HSE06 single point with band energies (12 atoms, 3×3×3 k-mesh, bands at 2 k-points): 15 s on 16 vCPUs (AMD EPYC).", "HSE06 single point, 3 runs (4 k-points, cell with vacuum): from 17 s (24 atoms) to 30 s (36 atoms) on 16 vCPUs (AMD EPYC), summing to 76 s.", "Together these used 5.6 vCPU-hours.", "These runs were for 3 cuts of its faces together."]}}